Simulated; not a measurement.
{"material": "Na(110) on TaN(11−20) (ε-TaN structure)", "family": "metal films on conducting carbides and nitrides", "design": {"metal": "Na(110)", "substrate": "epsilon-TaN(11-20)"}, "interface": "Na(110) on TaN(11−20) (ε-TaN structure)", "metal_structure": "bcc", "model": "A clean film on a clean face, at 0 K. It is strained to a common cell with at least six of its atoms to a layer, and never to a smaller one or a multiple of that, even where the two lattices match, so it usually meets the face at many different sites. The work of adhesion is the work to part them, or twice the metal's surface energy if that is less. The contact angle follows from it by the Young–Dupré equation.", "method": "r²SCAN+rVV10 with PAW at 450 eV, in the DFT code. The learned potential PET-MAD searched for the face's reconstruction and the film's placing, and DFT relaxed the lowest that it found, with the ceramic's lower half held and the film's outer layers rigid. There is no dipole correction. Each material's crystal and surface energy, and an insulator's band edges, were calculated once beforehand, and aren't among this design's timed runs.", "check_against_measurements": {"summary": "The work of adhesion was compared with published wetting, mostly read at second hand (Samsonov 1980, Xiao 1996, Nicholas 1998, Frage 2002, and others). Nearly all is of liquid drops, whose works were divided by 0.78, the median ratio of the liquids' measured tensions to the calculated surface energies. Only six pairs on these crystals were scored, too few for a verdict. Changes between Ag, Cu, Co and Ni on TiN were 0.89 J/m² off, against 1.68 for predicting none. The one change of substrate was 2.7 J/m² off, against a single doubtful angle for Co on ZrN, so the least change is supported only for a change of metal. On TiN and TiC, Ag, Cu, Co and Sn came out 0.5 to 1.2 J/m² too high. Pairs that reacted in the laboratory or were disputed were left out, though some are allowed here, such as Co on TiC. The angle was not scored, and the height is unchecked. Those six are all on the rock salt structure. Two that were found later, Cu on Mo₂C and Ag on Ti₂SnC, were missed by 0.1 and 0.2 J/m². The second was calculated to wet fully, so its value is just twice silver's surface energy. The other structures are unchecked, as are films of Sb, Bi and compounds.", "properties": {"work of adhesion": {"bar": "missed, with an error in a change of 1.30 J/m² where at most 0.45 was allowed, on 4 independent changes where 8 were needed", "least_change_taken_as_resolved": "1.5 J/m²"}}}, "work_of_adhesion_J_per_m2": 0.53, "work_to_part_J_per_m2": 1.17, "work_to_part_before_sides_relax_J_per_m2": 1.28, "work_to_part_by_PET_MAD_J_per_m2": 1.11, "given_back_as_sides_relax_J_per_m2": {"film": 0.0, "ceramic": 0.11}, "contact_angle_degrees": 0, "metal_surface_energy_J_per_m2": 0.26, "ceramic_surface_energy_mean_of_both_faces_J_per_m2": 2.79, "first_layer_above_highest_ceramic_atom_angstrom": 2.23, "first_layer_to_nearest_ceramic_atom": {"Na–Ta": {"least_angstrom": 3.24, "mean_angstrom": 3.41, "film_atoms": 6, "film_atoms_near_the_least": 5, "near_means_within_angstrom": 0.35}, "Na–N": {"least_angstrom": 2.36, "mean_angstrom": 2.44, "film_atoms": 6, "film_atoms_near_the_least": 6, "near_means_within_angstrom": 0.35}}, "in_the_top_angstrom_of_a_cell_of_the_bare_face": "3 N and 3 Ta", "area_angstrom2": 78.3, "film_principal_strains": [0.0646, -0.0215], "angle_as_laid_between_film_shortest_in_plane_bond_and_face_shortest_repeat_degrees": 51.1, "k_mesh": [3, 3, 1], "crystals": ["TaN is indexed in P-62m, with a = 5.189 Å, c = 2.904 Å, as DFT relaxed it. It started from the Crystallography Open Database's entry 2106407, which PET-MAD relaxed first."], "structure_relaxed_by_PET_MAD": {"cell_angstrom": [[0.0, -8.713, 0.0], [8.988, -2.904, 0.0], [0.0, 0.0, 31.299]], "elements": ["Ta", "Ta", "Ta", "Ta", "Ta", "Ta", "Ta", "Ta", "Ta", "N", "N", "N", "N", "N", "N", "N", "N", "N", "Ta", "Ta", "Ta", "Ta", "Ta", "Ta", "Ta", "Ta", "Ta", "N", "N", "N", "N", "N", "N", "N", "N", "N", "Ta", "Ta", "Ta", "Ta", "Ta", "Ta", "Ta", "Ta", "Ta", "N", "N", "N", "N", "N", "N", "N", "N", "N", "Ta", "Ta", "Ta", "Ta", "Ta", "Ta", "Ta", "Ta", "Ta", "N", "N", "N", "N", "N", "N", "N", "N", "N", "Na", "Na", "Na", "Na", "Na", "Na", "Na", "Na", "Na", "Na", "Na", "Na", "Na", "Na", "Na", "Na", "Na", "Na", "Na", "Na", "Na", "Na", "Na", "Na"], "positions_angstrom": [[6.163, -7.261, 6.363], [6.163, -4.356, 6.363], [6.163, -10.165, 6.363], [8.986, -8.712, 6.491], [8.986, -5.808, 6.491], [8.986, -2.904, 6.491], [2.821, -7.261, 6.363], [2.821, -4.357, 6.363], [2.821, -1.453, 6.363], [4.492, -8.713, 6.464], [4.492, -5.809, 6.464], [4.492, -2.904, 6.464], [1.724, -8.713, 5.5], [1.724, -5.809, 5.5], [1.724, -2.905, 5.5], [7.26, -8.713, 5.5], [7.26, -5.808, 5.5], [7.26, -2.904, 5.5], [1.539, -7.261, 8.846], [1.539, -4.357, 8.846], [1.539, -1.452, 8.846], [4.494, -8.713, 8.682], [4.494, -5.809, 8.682], [4.494, -2.904, 8.682], [7.448, -7.261, 8.845], [7.448, -4.357, 8.845], [7.448, -10.165, 8.845], [8.987, -8.713, 9.249], [8.987, -5.809, 9.249], [8.987, -2.905, 9.249], [6.259, -8.713, 9.819], [6.259, -5.808, 9.819], [6.259, -2.904, 9.819], [2.729, -8.713, 9.819], [2.729, -5.808, 9.819], [2.729, -2.904, 9.819], [5.997, -7.259, 11.4], [5.997, -4.355, 11.401], [5.997, -10.164, 11.4], [-0.006, -5.807, 11.328], [-0.005, -2.904, 11.33], [-0.005, -0.001, 11.326], [2.982, -7.259, 11.398], [2.983, -4.354, 11.4], [2.982, -1.45, 11.401], [4.491, -8.713, 12.241], [4.492, -5.807, 12.244], [4.489, -2.904, 12.244], [1.711, -8.714, 12.366], [1.715, -5.804, 12.363], [1.718, -2.9, 12.37], [7.262, -8.711, 12.368], [7.262, -5.807, 12.37], [7.268, -2.906, 12.367], [1.537, -7.258, 13.936], [1.525, -4.352, 13.943], [1.53, -1.446, 13.948], [4.483, -7.256, 13.982], [4.494, -4.354, 13.987], [4.494, -1.451, 13.987], [7.454, -7.258, 13.942], [7.45, -4.352, 13.947], [7.444, -10.16, 13.939], [8.987, -8.718, 14.632], [8.983, -5.805, 14.598], [8.981, -2.884, 14.661], [5.965, -8.707, 14.701], [5.974, -5.815, 14.712], [5.969, -2.903, 14.665], [3.012, -8.713, 14.68], [3.006, -5.807, 14.686], [3.006, -2.906, 14.723], [-0.012, -2.606, 16.89], [2.984, -4.808, 16.872], [5.95, -7.355, 16.828], [0.043, -7.059, 16.735], [3.065, -9.556, 16.902], [6.05, -3.119, 16.967], [0.108, -0.412, 19.874], [3.103, -2.841, 19.963], [6.106, -5.271, 19.917], [0.109, -4.796, 19.838], [3.099, -7.182, 19.831], [6.094, -9.592, 19.873], [0.139, -2.586, 22.823], [3.135, -5.006, 22.823], [6.131, -7.427, 22.823], [0.139, -6.943, 22.823], [3.135, -9.363, 22.823], [6.131, -3.07, 22.823], [0.139, -0.408, 25.799], [3.135, -2.828, 25.799], [6.131, -5.248, 25.799], [0.139, -4.764, 25.799], [3.135, -7.185, 25.799], [6.131, -9.605, 25.799]]}, "structure_relaxed_by_DFT": {"cell_angstrom": [[0.0, -8.713, 0.0], [8.988, -2.904, 0.0], [0.0, 0.0, 31.299]], "elements": ["Ta", "Ta", "Ta", "Ta", "Ta", "Ta", "Ta", "Ta", "Ta", "N", "N", "N", "N", "N", "N", "N", "N", "N", "Ta", "Ta", "Ta", "Ta", "Ta", "Ta", "Ta", "Ta", "Ta", "N", "N", "N", "N", "N", "N", "N", "N", "N", "Ta", "Ta", "Ta", "Ta", "Ta", "Ta", "Ta", "Ta", "Ta", "N", "N", "N", "N", "N", "N", "N", "N", "N", "Ta", "Ta", "Ta", "Ta", "Ta", "Ta", "Ta", "Ta", "Ta", "N", "N", "N", "N", "N", "N", "N", "N", "N", "Na", "Na", "Na", "Na", "Na", "Na", "Na", "Na", "Na", "Na", "Na", "Na", "Na", "Na", "Na", "Na", "Na", "Na", "Na", "Na", "Na", "Na", "Na", "Na"], "positions_angstrom": [[6.163, -7.261, 6.363], [6.163, -4.356, 6.363], [6.163, -10.165, 6.363], [8.986, -8.712, 6.491], [8.986, -5.808, 6.491], [8.986, -2.904, 6.491], [2.821, -7.261, 6.363], [2.821, -4.357, 6.363], [2.821, -1.453, 6.363], [4.492, -8.713, 6.464], [4.492, -5.809, 6.464], [4.492, -2.904, 6.464], [1.724, -8.713, 5.5], [1.724, -5.809, 5.5], [1.724, -2.905, 5.5], [7.26, -8.713, 5.5], [7.26, -5.808, 5.5], [7.26, -2.904, 5.5], [1.539, -7.261, 8.846], [1.539, -4.357, 8.846], [1.539, -1.452, 8.846], [4.494, -8.713, 8.682], [4.494, -5.809, 8.682], [4.494, -2.904, 8.682], [7.448, -7.261, 8.845], [7.448, -4.357, 8.845], [7.448, -10.165, 8.845], [8.987, -8.713, 9.249], [8.987, -5.809, 9.249], [8.987, -2.905, 9.249], [6.259, -8.713, 9.819], [6.259, -5.808, 9.819], [6.259, -2.904, 9.819], [2.729, -8.713, 9.819], [2.729, -5.808, 9.819], [2.729, -2.904, 9.819], [5.99, -7.26, 11.404], [5.99, -4.357, 11.406], [5.988, -10.165, 11.404], [0.001, -5.809, 11.324], [0.001, -2.904, 11.325], [0.001, -0.0, 11.325], [3.001, -7.26, 11.403], [3.0, -4.356, 11.405], [3.0, -1.452, 11.406], [4.495, -8.714, 12.224], [4.496, -5.808, 12.225], [4.494, -2.904, 12.227], [1.735, -8.714, 12.347], [1.735, -5.807, 12.346], [1.735, -2.904, 12.35], [7.254, -8.713, 12.346], [7.256, -5.806, 12.35], [7.255, -2.906, 12.348], [1.541, -7.261, 13.918], [1.533, -4.356, 13.924], [1.534, -1.451, 13.924], [4.49, -7.26, 13.962], [4.497, -4.357, 13.967], [4.498, -1.453, 13.97], [7.46, -7.262, 13.919], [7.454, -4.355, 13.93], [7.45, -10.164, 13.919], [8.991, -8.725, 14.549], [8.988, -5.805, 14.549], [8.988, -2.888, 14.556], [5.988, -8.7, 14.664], [5.993, -5.824, 14.673], [5.99, -2.905, 14.652], [3.003, -8.717, 14.654], [2.998, -5.803, 14.656], [2.999, -2.907, 14.674], [0.008, -2.658, 16.919], [2.994, -4.962, 16.92], [5.982, -7.396, 16.837], [0.024, -6.991, 16.788], [3.004, -9.422, 16.946], [6.016, -3.087, 17.009], [0.085, -0.403, 19.83], [3.093, -2.843, 19.888], [6.098, -5.288, 19.875], [0.107, -4.809, 19.829], [3.087, -7.187, 19.855], [6.072, -9.574, 19.853], [0.136, -2.59, 22.817], [3.131, -5.01, 22.817], [6.127, -7.43, 22.817], [0.136, -6.946, 22.817], [3.131, -9.367, 22.817], [6.127, -3.074, 22.817], [0.136, -0.412, 25.793], [3.132, -2.832, 25.793], [6.127, -5.252, 25.793], [0.136, -4.768, 25.793], [3.132, -7.188, 25.793], [6.127, -9.609, 25.793]]}, "work_of_adhesion_is_capped": "The calculated work to part is larger than the metal's own work of cohesion, so the work of adhesion is the latter. The work to part is the interface's, and a margin of under about 0.1 J/m² doesn't settle which would break first.", "run_times": ["search of a film's placings with PET-MAD (96 atoms): 140 s on 16 vCPUs (AMD EPYC).", "r²SCAN+rVV10 relaxation of a slab, 5 runs (24 to 96 atoms): 15 to 220 s each on 16 vCPUs (AMD EPYC, Intel Xeon)."]}